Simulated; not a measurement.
{"formula": "Y2Co2Al", "space_group": "Immm", "property": "plasma frequency and Fermi velocity", "method": {"name": "r²SCAN", "program": "The DFT code and BoltzTraP2 26.3.1", "known_error": "In our tests on 28 metals, its plasma frequencies missed the measured ones by 13% in the median and were mostly too high, most of all in the magnets Fe and FeSn, at 1.7 and 2.6 times the measured."}, "notes": ["BoltzTraP2 interpolated the bands from 369 irreducible k-points. The sums over the Fermi surface are at 300 K, without spin–orbit coupling. The plasma frequency is Drude's, unscreened. All electrons are taken to have one mean free path λ, which isn't calculated. Correlations that make electrons heavier are left out.", "These are the figures of the magnetic order that is given, and can change much with that order.", "The remaining notes are on the crystal's structure and ground state.", "r²SCAN puts the magnetic metals Cr, Fe and Co too low in energy beside many of their compounds, so one that has been made can seem unstable, most of all where that element is among its competing phases.", "r²SCAN can give a metal moments that are too large, or that the real one lacks, and can choose the wrong order."], "caution": "The crystal's structure or ground state is in some doubt; see the notes after the results.", "values": {"plasma_frequency_eV": 3.43, "rms_fermi_velocity_1e5_m_per_s": 4.65, "resistivity_times_mean_free_path_1e-16_ohm_m2": 21.0, "lowest_plasma_frequency_eV": 2.76, "highest_plasma_frequency_eV": 4.43, "resistivity_times_mean_free_path_along_best_axis_1e-16_ohm_m2": 12.9, "resistivity_times_mean_free_path_along_worst_axis_1e-16_ohm_m2": 32.1, "spin_polarisation_of_current_percent": 48}, "structure": {"cell": {"a": 4.267, "b": 5.098, "c": 8.788}, "sites": [["Y", "4i", 0, 0, 0.3042], ["Co", "4g", 0, 0.2652, 0], ["Al", "2b", 0, 0.5, 0.5]], "relaxed_in": "r²SCAN", "starting_structure": "a calculated one, made by putting other elements into a structure from the Materials Project or the Crystallography Open Database and relaxing it with the learned potential PET-OMat"}, "ground_state": {"method": "r²SCAN", "program": "dft", "energy_above_hull_meV_per_atom": 8, "magnetic_order": "ferromagnetic", "kind_of_order_is_decided_in_this_method": false}, "notes_on_the_results": {"notes": ["The plasma frequency is 4.43 eV along a, 2.82 along b and 2.76 along c, with a root mean square of 3.43.", "The resistivity times λ is 12.9 × 10⁻¹⁶ Ω m² along a, 29.1 along c and 32.1 along b, with a harmonic mean of 21.0.", "The mean plasma frequency is 2.95 eV for the majority spin and 1.74 eV for the minority spin, which add in squares. In these sums the two spins have 0.25 and 0.15 states per eV and atom, with root-mean-square velocities of 5.09 and 3.82 × 10⁵ m/s. With one relaxation time, the current's spin polarisation is 48%, in favour of the majority spin.", "The remaining notes are on the crystal's structure and ground state.", "The magnetic order is undecided, since the lowest states are too close to rank with confidence."]}, "run_times": {"this_property": ["r²SCAN single point with band energies, 3 runs (5 atoms, 960 k-points, spin-polarised): from 11 s (bands at 130 k-points) to 17 s (bands at 369 k-points) on 16 vCPUs (AMD EPYC), summing to 42 s.", "BoltzTraP2, band interpolation and Boltzmann transport, 2 runs (5 atoms, 10 bands): 12 s (130 irreducible k-points) and 13 s (369 irreducible k-points) on 4 vCPUs (AMD EPYC).", "Together these used 13 vCPU-minutes."]}}